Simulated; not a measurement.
{"formula": "Pb3Zn3WO6(PO4)2", "space_group": "P321", "property": "effective masses", "method": {"name": "r²SCAN without spin–orbit coupling or phonons, as the bare bands' conductivity masses, averaged over each edge's carriers at 300 K", "program": "The DFT code and BoltzTraP2 26.3.1"}, "notes": ["A carrier's mass is the harmonic mean over directions.", "The distance to the next band is the least at one k-point, among the states within 0.1 eV of the edge.", "Spin–orbit coupling on its heavy atoms can change the masses markedly.", "Coordinates of k are in the reciprocal axes of the conventional cell.", "The remaining notes are on the crystal's structure and ground state.", "In a wide-gap oxide of Ti, V, Nb, Ta, Mo or W, the gap in r²SCAN is typically 0 to 15% below the measured edge of absorption, by our tests.", "With spin–orbit coupling a gap in r²SCAN is usually too narrow, so it needn't be nearer the real one than the gap without."], "caution": "Some of these results are doubtful; see the notes after them.", "structure": {"cell": {"a": 8.413, "c": 5.159}, "sites": [["Pb", "3e", 0.4042, 0, 0], ["Zn", "3f", 0.7481, 0, 0.5], ["W", "1a", 0, 0, 0], ["P", "2d", "1/3", "2/3", 0.5523], ["O", "2d", "1/3", "2/3", 0.2574], ["O", "6g", 0.0901, 0.2145, 0.2143], ["O", "6g", 0.1963, 0.7207, 0.6683]], "relaxed_in": "r²SCAN", "starting_structure": "a measured one from the Crystallography Open Database"}, "values": {"electron_mass_mₑ": 2.5, "electron_masses_by_direction_mₑ": {"in the ab plane": 24, "along c": 0.91}, "electron_density_of_states_mass_mₑ": 4.4, "effective_density_of_conduction_states_at_300_K_per_cm3": 2.4e+20, "conduction_bottom_at": "Γ", "distance_to_the_next_conduction_band_eV": 0.2, "hole_mass_mₑ": 7.3, "hole_masses_by_direction_mₑ": {"in the ab plane": 11, "along c": 4.4}, "hole_density_of_states_mass_mₑ": 14, "effective_density_of_valence_states_at_300_K_per_cm3": 1.3e+21, "valence_top_at": "near k = (0, 0, 0.14)", "distance_to_the_next_valence_band_eV": 0.0}, "ground_state": {"method": "r²SCAN", "program": "dft", "energy_above_hull_meV_per_atom": 0, "magnetic_order": "none"}, "notes_on_the_results": {"notes": ["With spin–orbit coupling the conduction bottom is at a point near k = (0.33, 0, 0), so the electrons' masses may differ from these."], "on_the_method": {"known_error": "We have no test on bands as narrow as its holes', whose masses depend strongly on the functional, and whose real carriers often hop as small polarons."}}, "run_times": {"this_property": ["r²SCAN single point with band energies, 5 runs (23 atoms, 36 k-points): from 14 s (bands at 31 k-points) to 74 s (bands at 320 k-points) on 16 vCPUs (AMD EPYC), summing to 4.5 min.", "r²SCAN single point with band energies (23 atoms, 36 k-points, bands at 1 k-point): 22 s on 4 vCPUs (AMD EPYC).", "BoltzTraP2, band interpolation and Boltzmann transport (23 atoms, 9 bands, 353 irreducible k-points): 5 s on 4 vCPUs (Intel Xeon).", "Together these used 74 vCPU-minutes."]}}